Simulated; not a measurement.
{"material": "Pd₃B on O-terminated diamond(001)", "family": "contacts to diamond", "design": {"semiconductor": "diamond", "face": "(001)", "contact": "Pd3B", "termination": "O"}, "name": "Pd₃B on O-terminated diamond(001)", "semiconductor": "diamond", "semiconductor_face": "(001)", "contact": "Pd3B", "contact_structure": "relaxed from COD 1511295", "contact_space_group": "Pnma", "spin": "none, so any magnetic order is left out", "terminating_element": "O", "segregated_element": null, "method": "Periodic cells of alternating semiconductor and contact, each with two interfaces and its own orientation of the contact, which takes the strain. The learned potential PET-MAD chose each cell's endings and arrangement. Our DFT code then relaxed all but the semiconductor's middle in r²SCAN (PAW, 480 eV). A barrier joins r²SCAN's Fermi level to the bulk's HSE06 band edges through the electrostatic potential in that middle, with spin–orbit coupling in the valence edge. It and the interface energy are means of the cell's two interfaces. The interface energy is against the bulk semiconductor and the strained contact, whose strain energy is the learned potential's, at the chemical potentials given, which are in the middle of any range that is left free, and against the pure element for any added atoms. That with no reservoir has each cell at the potentials that favour it least, of those that the two crystals allow. A relaxation has settled once its forces are under 0.12 eV/Å and the next step promises under 0.03 eV, or once they are under 0.35 eV/Å and two steps have gained under 0.03 eV.", "check_against_measurements": {"summary": "This method failed its comparison with measurements on such contacts. Against published hole barriers of 38 contacts on bare or terminated diamond, it was 0.62 eV off (root mean square), and 0.31 eV too high on average. The difference between two contacts or terminations was 0.66 eV off, which ties with the 0.67 eV of predicting none. Compounds and interface energies are unchecked. That comparison came before terminated faces were made to keep their order, and a rerun of most of those cases was no better. The calculated gap is 5.30 eV, against a measured 5.47 (as quoted by Baumann and Nemanich, Journal of Applied Physics 83, 2072, 1998). So these values are this method's, and aren't known to be a real contact's.", "properties": {}}, "notes": ["with one cell, the barrier is that of the arrangement found, and another search could give a different one", "the interface energy includes the added atoms' binding, against their own gas or crystal, so it can be negative", "every interface is clean and at 0 K; the search lets the outer 3 to 4 Å of each crystal mix, which for a reactive metal can take up most or all of the contact, as that may be only 11 Å thick", "the search is short and can miss the lowest arrangement, and the barriers have no image lowering or band bending", "the k-mesh is shifted to leave out the zone's centre, so states at a band's very edge aren't sampled; a negative barrier means that the Fermi level lies in the band, and its size is rough", "VASP supplied the band edges' small steps from the k-mesh to the true extrema, and the spin–orbit shift", "each face has one terminating atom for each of its outer atoms, and the search favoured arrangements that keep that layer on it under the contact"], "electron_barrier_eV": 1.88, "hole_barrier_eV": 3.42, "hse06_band_gap_eV": 5.3, "interface_energy_J_per_m2": -1.21, "interface_energy_with_no_reservoir_J_per_m2": -1.13, "values_are": "means over the cells", "cells_without_a_result": 0, "barrier_standard_error_eV": 0.52, "barrier_standard_error_is": "from the 0.52 eV by which such a contact's cells usually scatter", "chemical_potentials_against_the_elements_eV": {"C": 0.0, "Pd": -0.18, "B": -0.55}, "cells": [{"contact_face": "(100)", "contact_strains_percent": [3.7, -1.0], "area_angstrom2": 38.0, "formula": "C120B9O12Pd25", "electron_barrier_eV": 1.88, "hole_barrier_eV": 3.42, "interface_energy_J_per_m2": -1.21, "k_mesh": [6, 4, 1], "largest_force_eV_per_angstrom": 0.313, "relaxation_settled": true, "thickest_mixed_layer_angstrom": 0.0, "contact_atoms": 34, "contact_atoms_over_3.6_angstrom_from_the_semiconductors": 30, "structure_from_the_learned_potential": {"lattice_angstrom": [[5.035, 0.0, 0.0], [0.0, 7.553, 0.0], [-0.372, 0.016, 32.952]], "species": ["Pd", "B", "Pd", "Pd", "Pd", "Pd", "B", "Pd", "Pd", "B", "O", "O", "O", "O", "O", "O", "C", "C", "C", "C", "C", "C", "C", "C", "C", "C", "C", "C", "C", "C", "C", "C", "C", "C", "C", "C", "C", "C", "C", "C", "C", "C", "C", "C", "C", "C", "C", "C", "C", "C", "C", "C", "C", "C", "C", "C", "C", "C", "C", "C", "C", "C", "C", "C", "C", "C", "C", "C", "C", "C", "C", "C", "C", "C", "C", "C", "C", "C", "C", "C", "C", "C", "C", "C", "C", "C", "C", "C", "C", "C", "C", "C", "C", "C", "C", "C", "C", "C", "C", "C", "C", "C", "C", "C", "C", "C", "C", "C", "C", "C", "C", "C", "C", "C", "C", "C", "C", "C", "C", "C", "C", "C", "C", "C", "C", "C", "C", "C", "C", "C", "C", "C", "C", "C", "C", "C", "O", "O", "O", "O", "O", "O", "B", "Pd", "Pd", "Pd", "Pd", "Pd", "B", "Pd", "Pd", "B", "Pd", "Pd", "Pd", "Pd", "B", "Pd", "Pd", "B", "Pd", "Pd", "Pd", "Pd", "B", "Pd"], "cartesian_positions_angstrom": [[2.475, 2.518, -14.469], [1.223, 6.295, -13.93], [5.0, 1.17, -13.539], [4.972, 3.838, -13.528], [2.522, 4.968, -12.781], [2.539, 0.072, -12.777], [3.587, 2.47, -12.743], [0.032, 6.286, -12.302], [1.922, 2.521, -11.741], [2.524, 6.294, -10.998], [3.675, 6.293, -10.199], [1.377, 6.293, -10.188], [2.512, 3.81, -9.704], [2.504, 1.233, -9.696], [5.039, 1.208, -9.692], [5.04, 3.825, -9.68], [3.784, 1.24, -8.872], [3.784, 3.789, -8.866], [1.251, 1.242, -8.858], [1.26, 3.792, -8.858], [3.346, 6.289, -8.841], [1.698, 6.299, -8.831], [3.777, 2.517, -8.025], [1.257, 2.521, -8.012], [3.74, 5.041, -8.01], [3.738, 7.546, -8.013], [1.3, 5.041, -8.009], [1.294, 7.546, -8.006], [5.04, 5.062, -7.151], [5.033, 7.522, -7.149], [5.035, 2.521, -7.125], [2.521, 2.522, -7.119], [2.517, 0.03, -7.076], [2.519, 5.01, -7.076], [5.036, 1.255, -6.244], [5.037, 3.786, -6.239], [5.035, 6.293, -6.238], [2.517, 6.295, -6.208], [2.517, 3.769, -6.214], [2.518, 1.27, -6.214], [3.781, 6.295, -5.335], [1.256, 1.262, -5.339], [1.254, 3.776, -5.337], [3.78, 3.773, -5.339], [3.779, 1.26, -5.341], [1.255, 6.297, -5.335], [3.778, 7.553, -4.447], [3.779, 5.034, -4.448], [1.252, 2.518, -4.447], [1.257, 7.554, -4.447], [3.783, 2.516, -4.447], [1.256, 5.037, -4.448], [2.518, 0.0, -3.561], [2.518, 2.518, -3.561], [2.518, 5.036, -3.561], [0.0, 0.0, -3.561], [0.0, 2.518, -3.561], [0.0, 5.036, -3.561], [2.518, 1.259, -2.67], [2.518, 3.777, -2.67], [2.518, 6.294, -2.67], [0.0, 1.259, -2.67], [0.0, 3.777, -2.67], [5.036, 6.294, -2.67], [3.777, 6.294, -1.78], [3.777, 1.259, -1.78], [3.777, 3.777, -1.78], [1.259, 6.294, -1.78], [1.259, 1.259, -1.78], [1.259, 3.777, -1.78], [3.777, 7.553, -0.89], [3.777, 2.518, -0.89], [3.777, 5.036, -0.89], [1.259, 7.553, -0.89], [1.259, 2.518, -0.89], [1.259, 5.036, -0.89], [0.0, 5.036, 0.0], [0.0, 0.0, 0.0], [0.0, 2.518, 0.0], [2.518, 5.036, 0.0], [2.518, 0.0, 0.0], [2.518, 2.518, 0.0], [0.0, 6.294, 0.89], [0.0, 1.259, 0.89], [0.0, 3.777, 0.89], [2.518, 6.294, 0.89], [2.518, 1.259, 0.89], [2.518, 3.777, 0.89], [1.259, 3.777, 1.78], [1.259, 6.294, 1.78], [1.259, 1.259, 1.78], [3.777, 3.777, 1.78], [3.777, 6.294, 1.78], [3.777, 1.259, 1.78], [1.259, 5.036, 2.67], [1.259, 7.553, 2.67], [1.259, 2.518, 2.67], [3.777, 5.036, 2.67], [3.777, 7.553, 2.67], [3.777, 2.518, 2.67], [2.518, 2.518, 3.561], [2.518, 5.036, 3.561], [2.518, 0.0, 3.561], [5.036, 2.518, 3.561], [5.036, 5.036, 3.561], [5.036, 0.0, 3.561], [2.52, 6.294, 4.449], [2.52, 3.776, 4.449], [-0.003, 6.294, 4.45], [-0.005, 1.259, 4.451], [2.521, 1.259, 4.449], [5.032, 3.776, 4.449], [1.258, 6.295, 5.323], [1.258, 3.773, 5.322], [1.258, 1.267, 5.323], [3.775, 1.255, 5.358], [3.776, 6.295, 5.352], [3.776, 3.781, 5.354], [1.256, 0.03, 6.19], [1.26, 5.009, 6.191], [1.256, 2.521, 6.225], [3.776, 2.52, 6.242], [3.777, 5.064, 6.261], [3.777, 7.524, 6.263], [0.038, 7.54, 7.128], [5.036, 2.518, 7.131], [2.483, 5.049, 7.121], [2.515, 2.517, 7.127], [0.037, 5.05, 7.122], [2.478, 7.545, 7.12], [-0.005, 1.241, 7.968], [2.518, 1.241, 7.965], [0.433, 6.293, 7.976], [0.001, 3.799, 7.963], [2.081, 6.298, 7.967], [2.519, 3.797, 7.961], [3.772, 1.192, 8.797], [3.776, 3.844, 8.787], [1.262, 1.236, 8.795], [1.265, 3.807, 8.794], [0.097, 6.292, 9.327], [2.413, 6.296, 9.323], [1.256, 6.293, 10.113], [1.19, 2.528, 10.763], [3.743, 3.908, 11.254], [3.739, 1.151, 11.258], [1.244, 0.07, 11.906], [1.249, 4.983, 11.91], [4.915, 2.528, 12.302], [3.772, 6.307, 12.686], [2.094, 2.528, 13.268], [0.679, 6.308, 13.499], [4.538, 1.17, 13.909], [4.534, 3.888, 13.907], [2.033, 0.09, 14.664], [2.027, 4.966, 14.666], [3.201, 2.529, 15.07], [4.65, 6.306, 15.413], [1.147, 2.527, 15.876], [2.637, 6.302, 16.244], [3.791, 1.173, 16.633], [3.787, 3.884, 16.631], [1.271, 0.097, 17.397], [1.262, 4.96, 17.402], [0.052, 2.533, 17.756], [3.728, 6.301, 18.08]]}, "structure_relaxed_in_r2scan": {"lattice_angstrom": [[5.035, 0.0, 0.0], [0.0, 7.553, 0.0], [-0.335, 0.018, 33.12]], "species": ["Pd", "B", "Pd", "Pd", "Pd", "Pd", "B", "Pd", "Pd", "B", "O", "O", "O", "O", "O", "O", "C", "C", "C", "C", "C", "C", "C", "C", "C", "C", "C", "C", "C", "C", "C", "C", "C", "C", "C", "C", "C", "C", "C", "C", "C", "C", "C", "C", "C", "C", "C", "C", "C", "C", "C", "C", "C", "C", "C", "C", "C", "C", "C", "C", "C", "C", "C", "C", "C", "C", "C", "C", "C", "C", "C", "C", "C", "C", "C", "C", "C", "C", "C", "C", "C", "C", "C", "C", "C", "C", "C", "C", "C", "C", "C", "C", "C", "C", "C", "C", "C", "C", "C", "C", "C", "C", "C", "C", "C", "C", "C", "C", "C", "C", "C", "C", "C", "C", "C", "C", "C", "C", "C", "C", "C", "C", "C", "C", "C", "C", "C", "C", "C", "C", "C", "C", "C", "C", "C", "C", "O", "O", "O", "O", "O", "O", "B", "Pd", "Pd", "Pd", "Pd", "Pd", "B", "Pd", "Pd", "B", "Pd", "Pd", "Pd", "Pd", "B", "Pd", "Pd", "B", "Pd", "Pd", "Pd", "Pd", "B", "Pd"], "cartesian_positions_angstrom": [[2.435, 2.508, -14.548], [1.157, 6.288, -14.043], [4.942, 1.169, -13.626], [4.923, 3.831, -13.617], [2.48, 4.981, -12.84], [2.487, 0.045, -12.84], [3.561, 2.481, -12.828], [0.013, 6.279, -12.374], [1.846, 2.514, -11.879], [2.516, 6.291, -11.069], [3.668, 6.294, -10.205], [1.369, 6.294, -10.199], [2.511, 3.8, -9.702], [2.51, 1.24, -9.694], [5.04, 1.187, -9.673], [5.042, 3.838, -9.678], [3.781, 1.243, -8.872], [3.782, 3.791, -8.876], [1.262, 1.24, -8.869], [1.264, 3.791, -8.871], [3.339, 6.29, -8.864], [1.702, 6.292, -8.864], [3.777, 2.517, -8.024], [1.26, 2.518, -8.018], [3.744, 5.042, -8.02], [3.744, 7.539, -8.018], [1.297, 5.042, -8.015], [1.301, 7.541, -8.016], [5.035, 5.064, -7.156], [5.042, 7.524, -7.16], [5.034, 2.516, -7.132], [2.521, 2.513, -7.117], [2.521, 0.029, -7.083], [2.522, 5.001, -7.085], [5.036, 1.248, -6.243], [5.035, 3.781, -6.244], [5.034, 6.295, -6.245], [2.523, 6.292, -6.216], [2.521, 3.765, -6.211], [2.522, 1.266, -6.209], [3.783, 6.293, -5.338], [1.258, 1.258, -5.34], [1.256, 3.776, -5.342], [3.781, 3.775, -5.338], [3.782, 1.259, -5.336], [1.255, 6.293, -5.344], [3.78, 7.552, -4.452], [3.779, 5.034, -4.452], [1.253, 2.518, -4.455], [1.257, 7.552, -4.454], [3.783, 2.517, -4.452], [1.257, 5.035, -4.453], [2.518, 0.0, -3.561], [2.518, 2.518, -3.561], [2.518, 5.036, -3.561], [0.0, 0.0, -3.561], [0.0, 2.518, -3.561], [0.0, 5.036, -3.561], [2.518, 1.259, -2.67], [2.518, 3.777, -2.67], [2.518, 6.294, -2.67], [0.0, 1.259, -2.67], [0.0, 3.777, -2.67], [5.036, 6.294, -2.67], [3.777, 6.294, -1.78], [3.777, 1.259, -1.78], [3.777, 3.777, -1.78], [1.259, 6.294, -1.78], [1.259, 1.259, -1.78], [1.259, 3.777, -1.78], [3.777, 7.553, -0.89], [3.777, 2.518, -0.89], [3.777, 5.036, -0.89], [1.259, 7.553, -0.89], [1.259, 2.518, -0.89], [1.259, 5.036, -0.89], [0.0, 5.036, 0.0], [0.0, 0.0, 0.0], [0.0, 2.518, 0.0], [2.518, 5.036, 0.0], [2.518, 0.0, 0.0], [2.518, 2.518, 0.0], [0.0, 6.294, 0.89], [0.0, 1.259, 0.89], [0.0, 3.777, 0.89], [2.518, 6.294, 0.89], [2.518, 1.259, 0.89], [2.518, 3.777, 0.89], [1.259, 3.777, 1.78], [1.259, 6.294, 1.78], [1.259, 1.259, 1.78], [3.777, 3.777, 1.78], [3.777, 6.294, 1.78], [3.777, 1.259, 1.78], [1.259, 5.036, 2.67], [1.259, 7.553, 2.67], [1.259, 2.518, 2.67], [3.777, 5.036, 2.67], [3.777, 7.553, 2.67], [3.777, 2.518, 2.67], [2.518, 2.518, 3.561], [2.518, 5.036, 3.561], [2.518, 0.0, 3.561], [5.036, 2.518, 3.561], [5.036, 5.036, 3.561], [5.036, 0.0, 3.561], [2.519, 6.295, 4.449], [2.521, 3.775, 4.449], [-0.001, 6.294, 4.45], [0.0, 1.259, 4.45], [2.519, 1.26, 4.449], [5.032, 3.776, 4.45], [1.259, 6.294, 5.327], [1.259, 3.765, 5.327], [1.26, 1.27, 5.328], [3.777, 1.244, 5.353], [3.776, 6.293, 5.352], [3.777, 3.791, 5.356], [1.259, 0.025, 6.191], [1.26, 5.01, 6.193], [1.26, 2.517, 6.229], [3.779, 2.517, 6.229], [3.779, 5.068, 6.269], [3.776, 7.519, 6.269], [0.038, 7.541, 7.131], [5.034, 2.517, 7.124], [2.483, 5.048, 7.128], [2.521, 2.517, 7.122], [0.037, 5.046, 7.129], [2.48, 7.54, 7.13], [0.007, 1.244, 7.975], [2.514, 1.244, 7.972], [0.438, 6.292, 7.989], [0.006, 3.792, 7.973], [2.074, 6.293, 7.991], [2.514, 3.792, 7.97], [3.775, 1.2, 8.776], [3.774, 3.835, 8.773], [1.261, 1.227, 8.797], [1.26, 3.812, 8.793], [0.101, 6.288, 9.32], [2.396, 6.288, 9.328], [1.244, 6.293, 10.19], [1.172, 2.521, 10.889], [3.733, 3.896, 11.377], [3.734, 1.146, 11.378], [1.253, 0.049, 11.96], [1.253, 4.992, 11.962], [4.881, 2.522, 12.428], [3.802, 6.298, 12.796], [2.101, 2.522, 13.367], [0.7, 6.3, 13.593], [4.558, 1.166, 14.016], [4.556, 3.878, 14.017], [2.022, 0.085, 14.748], [2.019, 4.959, 14.749], [3.199, 2.521, 15.167], [4.635, 6.299, 15.52], [1.162, 2.523, 15.967], [2.635, 6.294, 16.339], [3.794, 1.164, 16.719], [3.789, 3.884, 16.719], [1.274, 0.09, 17.476], [1.266, 4.954, 17.483], [0.055, 2.528, 17.833], [3.726, 6.299, 18.195]]}}], "notes_on_the_results": {"notes": ["the search could add or remove atoms at the chemical potentials given, as if from a reservoir, and the interface energy includes what that gained; had the two crystals been their only source, with pure elements left over, the same cells would give −1.13 J/m², or less if those elements reacted in turn"]}, "run_times": ["structure search with the learned potential PET-MAD (166 atoms): 1,486 s on 16 vCPUs (AMD EPYC).", "r²SCAN relaxation in our DFT code (166 atoms): 238 s on 16 vCPUs (AMD EPYC).", "r²SCAN single point in our DFT code (166 atoms): 321 s on 16 vCPUs (AMD EPYC)."]}